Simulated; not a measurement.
{"formula": "YPO4", "space_group": "I4_1/amd", "property": "Bader charges", "method": {"name": "r²SCAN, with Bader's analysis of the density", "program": "our DFT code", "known_error": "In our tests on over 100 crystals, our DFT code's and VASP's mean charges of an element differed by 0.01 e in the median, and by about 0.3 e at most, in perchlorates, where our DFT code's match a calculation with all the electrons."}, "notes": ["A Bader charge is not an oxidation state: in a salt it's usually smaller, and in an alloy it also counts how the atoms share the space.", "Our own script averages the atoms' charges, and gives any maximum of the density on a bond between two like atoms of a non-metal or metalloid to those atoms.", "The remaining notes are on the crystal's structure and ground state.", "The gap in r²SCAN is typically 20 to 30% too narrow, by our tests."], "caution": "The crystal's structure or ground state is in some doubt; see the notes after the results.", "values": {"mean_charges_e": {"Y": 2.35, "P": 3.88, "O": -1.56}, "mean_basin_volumes_Å3": {"Y": 11.8, "P": 2.7, "O": 14.3}}, "structure": {"origin_choice": 2, "cell": {"a": 6.904, "c": 6.025}, "sites": [["Y", "4a", 0, 0.75, 0.125], ["P", "4b", 0, 0.25, 0.375], ["O", "16h", 0, 0.0754, 0.2157]], "relaxed_in": "r²SCAN", "starting_structure": "a measured one from the Crystallography Open Database"}, "ground_state": {"method": "r²SCAN", "program": "our DFT code", "energy_above_hull_meV_per_atom": 0, "magnetic_order": "none"}, "notes_on_the_results": {"notes": ["The remaining notes are on the crystal's structure and ground state.", "Learned potentials relaxed some other structures of this formula and put them higher, and DFT didn't calculate them, so one may still be lower."]}, "run_times": {"this_property": ["Our DFT code, r²SCAN single point with Bader charges (12 atoms, 256 k-points): 8 s on 4 vCPUs (AMD EPYC)."]}}